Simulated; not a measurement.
{"step": "MoO2Cl2* → MoOCl2* + O*", "covered_by": "CO*, 8 in the cell, or 7.2 a nm²", "face": "Mo(321)", "about": "Part of a network of reactions for the thermal atomic layer deposition of Mo on itself. The slab was cut from the crystal at rev-vdW-DF2's lattice (a = 3.149 Å), and is 8.2 Å thick, with its lowest 45% of atoms held. It has narrow (110) terraces, between close-packed steps. In rev-vdW-DF2's tests of this slab with Cl, CO and an adatom, a finer k-mesh than the energies' moved an energy of adsorption by up to 0.02 eV (0.9%), a wider cell (where the site was the same) by 0.010 eV (0.5%), and more held layers by 0.007 eV (0.4%), where the percentages are of those energies' mean size.", "method": "Plane-wave PAW DFT in our DFT code. rev-vdW-DF2 made the structures and vibrations, from starts that learned potentials proposed, and r²SCAN+rVV10, optB88-vdW and RPBE are single points on those structures. optB88-vdW is close kin to rev-vdW-DF2, so their agreement shows little. RPBE has no dispersion, so it binds large fragments too weakly, to the slab and to each other. A star marks what is adsorbed. Energies are electronic, with no zero-point energy unless they say so. PET-MAD ran with D3 dispersion. The slab is Mo66, with its lowest 30 atoms held, in a cell of 1.11 nm² by 25 Å, with a dipole correction. Its k-mesh is 2×2 shifted for structures and 3×3 for energies, which are extrapolated from a Gaussian smearing of 0.2 eV. Each energy had a search for lower electronic states. rev-vdW-DF2's also tested for a magnet, and the other methods have spin only where it found one. In a bond or a structure the slab's atoms are marked (s) and the layer's (l), and z is from the slab's highest atom under the layer alone. Atoms count as bonded within 1.22 times the sum of their covalent radii plus 0.1 Å, and hollows of different stacking aren't told apart. Wavenumbers are with the slab held still, so by the reduced mass the stretch of a bond to one of its atoms is too low, by up to about half where that atom is much the lighter. The layer is held still too, so the stretch of a heavy atom's bond to one of its light atoms can be several times too low. The layer's copies are spectators, and whatever the equation names is added to them. Every structure has that same count, which stay whole on the slab but are arranged anew, and its energy is taken against the layer alone, as its own search arranged it, which needn't be the lowest way. What is added can squeeze the spectators into the rest of a small cell, which can cost more than on a wide face at this coverage. Only a metal atom that is added, bare or in a complex, may bond to spectators, and not if one of its ligands is their like. Any other bond to one counts as another species, and so as another step. Whether such a layer would form, or last at a process's temperature, isn't tested here. Each reactant and product is at its lowest found, in a cell of its own with the whole layer. But MoO2Cl2* was sought by landing the free molecule, so a lower form may lie behind a barrier. A path may pass through such a form, and the values still count from the given one.", "the_layer_alone_in_rev-vdW-DF2": {"copies_by_their_bonds": {"C to 4 Mo; O to 1 Mo": 4, "C to 3 Mo; O to 2 Mo": 2, "C to 2 Mo; O to 1 Mo": 1, "C to 2 Mo": 1}}, "search": "The learned potential PET-MAD began 18 scans and 40 guesses with the bonds half made, tried tops in 64 further arrangements of the spectators, and refined the lowest. DFT tried 3 of its lowest paths, and a lower one may exist. Moves between sites, of the spectators too, are taken to be faster than the step.", "known_errors": ["Against 15 barriers of small molecules on Ru, Rh, Ir and NiAl, derived from measurements (three are those of functionals that match molecular beams, one of them RPBE), the mean absolute error was 0.41 eV (46% of the mean size) in rev-vdW-DF2, 0.50 (55%) in r²SCAN+rVV10, 0.35 (39%) in optB88-vdW and 0.16 (18%) in RPBE. On average rev-vdW-DF2 put the 7 from the gas 0.56 eV (77%) too low, the 5 splittings on the surface 0.29 eV (31%) too low and the 3 recombinations 0.28 eV (22%) too high. In rev-vdW-DF2, 29 differences between them of over 0.2 eV (0.87 on average) were 58% off, and 86% had the right sign. So rev-vdW-DF2 missed our pass mark (0.2 eV and 25%, with differences under 50% off and 85% right in sign). RPBE met it. Trends between faces are barely tested. No measured case had a halogen, a precursor or a large ligand, or was on Mo or a silicide.", "In all 26 whole reactions that were checked against tabulated enthalpies (of metal halides, carbonyls and RuO₄), all four methods put the way from the gaseous precursor to the film too far uphill, by a mean 1.6 to 1.9 eV a molecule (47% to 57% of the mean size). Their spread doesn't show this error, and how it's shared among the steps is unknown.", "That check is of clean faces. Among spectators only two values were checked, water's binding among O on Ru and CO's barrier to burning among O on Rh (with 0.44 of a layer, against the measured 0.5), and the mean absolute error was 0.18 eV (20% of the mean size) in rev-vdW-DF2, 0.33 (37%) in r²SCAN+rVV10, 0.18 (21%) in optB88-vdW and 0.27 (30%) in RPBE. These are too few for a pass.", "A lower arrangement may exist. A fragment that is no step's reactant has seldom had such a start.", "Of 161 random states and tops on covered faces, a search twice as long from another seed found one lower by over 0.1 eV for 29 (18%), by 1.12 eV at most, and only a higher one for 25. It found one for 1 of the 2 that had none.", "In 14 random cases with no spin in the narrower cells, VASP's r²SCAN+rVV10 gave the saddles' heights over their two ends within 0.008 eV of this program's on average (1.0% of their mean size), and 0.04 eV at worst."], "outcome": "The top is a saddle that was converged on DFT's forces, with a negative curvature along its mode. DFT relaxations from its two sides gave the structures before and after it. Those could stop at 0.05 eV/Å, so either may be a shelf and no true minimum.", "top_above_the_reactants_eV": {"covered": {"r²SCAN+rVV10": 0.48, "optB88-vdW": 0.48, "RPBE": 0.41}, "clean": {"rev-vdW-DF2": 0.28, "r²SCAN+rVV10": 0.25, "optB88-vdW": 0.29, "RPBE": 0.3}}, "top_above_the_free_molecule_eV": {"covered": {"r²SCAN+rVV10": -4.27, "optB88-vdW": -4.07, "RPBE": -2.04, "signs": "agree"}, "clean": {"rev-vdW-DF2": -5.89, "r²SCAN+rVV10": -6.57, "optB88-vdW": -5.8, "RPBE": -3.85}}, "rise_of_the_top_from_the_clean_face_eV": {"r²SCAN+rVV10": 2.29, "optB88-vdW": 1.74, "RPBE": 1.81, "signs": "agree"}, "entrance": "PET-MAD pressed the molecule through the layer onto the slab and lifted it off in several ways, and DFT relaxed only the highest point of the lowest one or two, with the height of its centre held and springs that keep its bonds from stretching far, which can raise it. A point whose layer then moved by over 0.8 Å is passed over, so the easiest way in may be lower. It lay 4.3 Å from the slab, and at -0.25 eV against the free molecule in rev-vdW-DF2. So no clear barrier over the gas was seen, but the potential may hide one further in.", "rates": {"about": "By transition-state theory, at kT/h over the highest in free energy of the top and the two sides, with no tunnelling, diffusion or count of equivalent paths. Where two fragments meet, a constant is per site, and is to be multiplied by both coverages. The adsorbate's atoms vibrate harmonically on a rigid slab, with imaginary modes and those under 50 cm⁻¹ raised to that, which understates the entropy of what is loosely bound. They leave out the layer's own vibrations and the entropy of its arrangements. The products apart have no energy here, so no rise to them is counted.", "°C": [200, 300, 400], "forward": {"rev-vdW-DF2_zero_point_change_to_the_top_eV": -0.03, "rev-vdW-DF2_prefactor_over_the_top_at_300_°C_per_s": "9.1e+12", "log10_rate_constant_per_s": {"rev-vdW-DF2": [8.2, 9.0, 9.6], "r²SCAN+rVV10": [8.1, 9.0, 9.6], "optB88-vdW": [8.0, 8.9, 9.6], "RPBE": [8.8, 9.6, 10.1], "range": [0.8, 0.7, 0.5], "range_without_RPBE": [0.2, 0.1, 0.0]}}, "from_the_gas": {"about": "Of an ideal gas that is trapped at every collision, and then either leaves or takes this step, on 15 sites a nm². It assumes a free way to where the path begins, which may be a ready hole in the layer, so the real chance may be orders of magnitude lower.", "collisions_per_site_and_s_at_10_Pa": [5700.0, 5200.0, 4800.0], "log10_chance_per_collision_if_the_way_in_is_free": {"rev-vdW-DF2": [0.0, 0.0, 0.0], "r²SCAN+rVV10": [0.0, 0.0, 0.0], "optB88-vdW": [0.0, 0.0, 0.0], "RPBE": [0.0, 0.0, 0.0], "range": [0.0, 0.0, 0.0], "range_without_RPBE": [0.0, 0.0, 0.0]}}}, "in_rev-vdW-DF2": {"apart": {"MoO2Cl2*": "Mo to 6 Mo; Cl to 2 Mo; Cl to 1 Mo; O to 2 Mo; O to 3 Mo"}, "along_the_path": {"before": {"eV_against_the_top_on_the_structures_mesh": -0.21, "parting_Mo1–O4_Å": 2.03, "bonded": "Mo to 5 Mo; Cl to 1 Mo; Cl to 3 Mo; O to 2 Mo; O to 3 Mo"}, "top": {"eV_against_the_top_on_the_structures_mesh": 0.0, "parting_Mo1–O4_Å": 2.56, "bonded": "Mo to 6 Mo; Cl to 1 Mo; Cl to 3 Mo; O to 2 Mo; O to 3 Mo"}, "after": {"eV_against_the_top_on_the_structures_mesh": -0.11, "parting_Mo1–O4_Å": 3.15, "bonded": "Mo to 6 Mo; Cl to 1 Mo; Cl to 3 Mo; O to 2 Mo; O to 3 Mo"}}, "at_the_top": {"bonds_to_the_slab_Å": {"Mo1–Mo(s)": [2.55, 2.61, 2.72, 2.87, 3.09, 3.32], "Cl2–Mo(s)": [2.52], "Cl3–Mo(s)": [2.59, 2.63, 2.67], "O4–Mo(s)": [1.96, 1.99], "O5–Mo(s)": [2.06, 2.15, 2.15]}, "own_bonds_Å": {"Mo1–Cl2": 2.4, "Mo1–Cl3": 2.67, "Mo1–O5": 2.06}, "bader_charge_e": -2.34, "bader_charges_e": {"Mo1": 0.83, "Cl2": -0.53, "Cl3": -0.57, "O4": -0.98, "O5": -1.09}, "work_function_eV": {"the_layer_alone": 5.71, "with_it": 5.88}, "wavenumbers_cm-1": "96i 107 129 134 154 176 186 207 217 287 310 348 445 495 554", "to_the_nearest_spectators_Å": ["O4–C(l) 2.92", "O5–C(l) 3.05", "Cl3–C(l) 3.17"], "structure_Å": "Mo1 0.00 0.00 0.55; Cl2 -1.85 0.63 1.95; Cl3 1.26 2.24 1.30; O4 0.21 -2.48 1.13; O5 1.89 -0.65 0.03; Mo(s) 0.96 -1.41 -1.75; Mo(s) -1.04 0.51 -1.72; Mo(s) 0.00 2.97 -0.93; Mo(s) 1.94 1.16 -0.95; Mo(s) -3.01 -0.25 -0.10; Mo(s) -1.24 -2.17 -0.19; Mo(s) 2.89 3.65 -0.20; Mo(s) 0.79 -3.86 -0.13; Mo(s) 3.79 -0.85 -0.95; C(l) -1.58 -4.78 1.12; C(l) 4.60 0.11 1.20; C(l) -0.23 5.02 1.60"}}, "doubts": ["Some of these results are doubtful; see the notes after them."], "notes_on_the_results": {"doubts": ["On PET-MAD 12 of 56 starts of MoO2Cl2* broke up, so it may split where it reaches the slab, as most of those starts put it in a ready hole in the layer. Its state is only the lowest that stayed whole.", "In rev-vdW-DF2 2 of 5 starts of MoO2Cl2* on the clean face didn't stay as they were. The lowest of those became MoO2Cl* + Cl*, 0.04 eV above the given state, which may be short-lived.", "On PET-MAD 71 of 112 starts of MoO2Cl2* on the clean face broke up, so it may split as it lands. Its state is only the lowest that stayed whole."]}, "run_times": ["a search for a fragment's layers with the learned potential PET-MAD (110 atoms): 4,876 s on 16 vCPUs (AMD EPYC).", "anneals by molecular dynamics, and relaxations with a learned potential, and not DFT (82 atoms): 76 s on one shared H100.", "relaxations with a learned potential, and not DFT (82 atoms): 2 s on one shared H100.", "rev-vdW-DF2 relaxation of a slab in our DFT code, 5 runs (82 atoms): 141 to 538 s each on 16 vCPUs (AMD EPYC, Intel Xeon).", "rev-vdW-DF2 single point on a slab in our DFT code, with a search for lower electronic states, 3 runs (82 to 87 atoms): 53 to 706 s each on 16 vCPUs (AMD EPYC).", "a search for a fragment's poses with the learned potential PET-MAD (71 atoms): 1,228 s on 16 vCPUs (AMD EPYC).", "a search for a step's saddles with the learned potential PET-MAD, 2 runs (71 to 87 atoms): 833 to 1,560 s each on 16 vCPUs (AMD EPYC, Intel Xeon).", "a search for a fragment's poses among spectators with the learned potential PET-MAD (87 atoms): 977 s on 16 vCPUs (AMD EPYC).", "rev-vdW-DF2 search for a saddle and its ends in our DFT code, with the learned potential PET-MAD choosing the steps (87 atoms): 1,163 s on 16 vCPUs (AMD EPYC).", "r²SCAN+rVV10 single point on a slab in our DFT code, with a search for lower electronic states, 2 runs (82 to 87 atoms): 173 to 192 s each on 16 vCPUs (AMD EPYC).", "optB88-vdW single point on a slab in our DFT code, with a search for lower electronic states, 2 runs (82 to 87 atoms): 70 to 89 s each on 16 vCPUs (AMD EPYC).", "RPBE single point on a slab in our DFT code, with a search for lower electronic states, 2 runs (82 to 87 atoms): 51 to 74 s each on 16 vCPUs (AMD EPYC).", "rev-vdW-DF2 force constants of an adsorbate by finite differences in our DFT code (87 atoms): 468 s on 16 vCPUs (AMD EPYC)."]}